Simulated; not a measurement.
{"formula": "La2Sc2Sn2O", "space_group": "I4/mmm", "property": "orbital make-up of the electronic states", "method": {"name": "r²SCAN, with Löwdin's projections of the states", "program": "our DFT code", "known_error": "In our tests on 61 crystals, our DFT code and VASP agreed within 0.05 eV on a centre and 1 point on a share nine times in ten, but another choice of orbitals often changes a share by 10 to 60% of itself, and typically moves a centre by 0.1 eV, or by 0.3 for an early metal's d and 0.7 for a metal's p."}, "notes": ["Our DFT code projects the states on free atoms' orbitals, made orthogonal by Löwdin's method, and our own script averages over energy, so counts and shares are approximate.", "A shell's centre is the mean energy of the middle 80% of its filled states, over all its element's atoms, and its marks are the means around their 10% and 90% points. Its count includes its share of the bonds, so a formally empty shell has one too.", "What a shell has below the lowest energy that is counted, as in the 2s bands of N, O and F, is left out, so its count can be short.", "Energies are from the Fermi level, and states are counted down to −12 eV, or −17 for Sn 5s. A shell may have gaps between its marks, so its centre is a mean and needn't be a level. Weight in a distant band can pull a mark far out, and the centre too.", "Densities of states are of both spins, and are converged to about 5%, except beside narrow peaks and in dips. Those at the Fermi level are averaged over about 0.1 eV, so beside a steep edge they take in its tail.", "The rest of the states lies in shells that aren't named, such as most elements' outer s, or in no orbital, as between the atoms. Most metals' empty p shells aren't projected on, so their neighbours' counts and shares take in part of that weight.", "The d shells of La and Sc are wide enough to take in part of the neighbours' states, so their weight in the filled states and at the Fermi level can be too high.", "The f shell of La is empty in the free atom, so its count is mixed in from other states, and its weight in the filled states and at the Fermi level depends much on the projection.", "These states are calculated without spin–orbit coupling, which would split Sn 5p.", "The remaining notes are on the crystal's structure and ground state.", "r²SCAN can give a metal moments that are too large, or that the real one lacks, and can choose the wrong order."], "structure": {"cell": {"a": 4.473, "c": 17.102}, "sites": [["La", "4e", 0, 0, 0.1729], ["Sc", "4c", 0, 0.5, 0], ["Sn", "4e", 0, 0, 0.3767], ["O", "2a", 0, 0, 0]], "relaxed_in": "r²SCAN", "starting_structure": "a calculated one from the Alexandria database"}, "values": {"filled_shells": {"La 5d": {"electrons_per_atom": 2.1, "centre_eV": -1.95, "lower_mark_eV": -6.1, "upper_mark_eV": -0.4}, "La 4f": {"electrons_per_atom": 0.1, "centre_eV": -1.45, "lower_mark_eV": -4.5, "upper_mark_eV": -0.2}, "Sc 3d": {"electrons_per_atom": 1.7, "centre_eV": -2.61, "lower_mark_eV": -6.6, "upper_mark_eV": -0.3}, "Sn 5s": {"electrons_per_atom": 1.3, "centre_eV": -7.53, "lower_mark_eV": -8.1, "upper_mark_eV": -6.1}, "Sn 5p": {"electrons_per_atom": 3.2, "centre_eV": -2.07, "lower_mark_eV": -3.2, "upper_mark_eV": -1.2}, "O 2p": {"electrons_per_atom": 5.0, "centre_eV": -5.83, "lower_mark_eV": -6.5, "upper_mark_eV": -5.2}}, "states_at_the_fermi_level_per_eV_per_atom": 0.33, "mean_states_per_eV_per_atom_in_ranges_from_the_fermi_level": {"−1.5 to 0 eV": 0.41, "−0.3 to 0 eV": 0.34, "0 to 0.3 eV": 0.53, "0 to 1.5 eV": 0.93}, "shares_at_the_fermi_level_percent": {"Sc 3d": 44, "La 5d": 32, "Sn 5p": 12, "La 4f": 6, "O 2p": 1, "the rest": 5}, "states_at_the_fermi_level_per_eV_per_atom_of_its_element": {"La 5d": 0.36, "La 4f": 0.063, "Sc 3d": 0.5, "Sn 5s": 0.004, "Sn 5p": 0.14, "O 2p": 0.032}}, "ground_state": {"method": "r²SCAN", "program": "our DFT code", "energy_above_hull_meV_per_atom": 0, "magnetic_order": "ferromagnetic"}, "notes_on_the_results": {"notes": ["Within 1.5 eV of the Fermi level the density of states, per eV and atom and averaged over about 0.1 eV, is highest (1.35) at the upper end of that range. Within 1.5 eV of the Fermi level it is lowest (0.23) at −0.80 eV."]}, "run_times": {"this_property": ["Our DFT code, r²SCAN single point with density of states (7 atoms, 8×8×8 k-mesh, 15×15×15 k-mesh for the density of states, spin-polarised): 46 s on 16 vCPUs (AMD EPYC)."]}}